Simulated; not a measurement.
{"formula": "CaCo2O4", "space_group": "Pnma", "property": "point defect", "of": {"defect": "La on Ca's site"}, "method": {"name": "HSE06 supercell at one k-point, with the atoms held where r²SCAN left them after a search in PBEsol, and corrected for its size", "program": "VASP 6.6.1, with our DFT code for the band gap and the permittivities, and pydefect 0.10.1 for the correction"}, "notes": ["Charges from +1 to −1 were calculated, in a supercell of 112 atoms whose images lie 10.5 Å apart. There, at one mean-value k-point, away from Γ, VASP relaxed ten defect structures with PBEsol, and then, with r²SCAN, the best at each charge that the defect held. A relaxation stops, often at its first step in the second functional, once it is predicted to gain under 4 meV more in the first or 8 meV in the second, and that gain is counted. One that runs out of steps may have up to 50 meV left. The size correction (after Kumagai and Oba) uses a static permittivity of 11.4 to 11.6 by axis.", "Only the nearest neighbours are listed, so longer bonds may be left out. The host's Co may turn high-spin beside a defect, which wasn't sought, so lower states may have been missed.", "HSE06 may make the gap of a non-magnetic compound of Co far too wide, as it does pyrite's by over 1 eV, so levels may lie nearer one edge or both than is given.", "The remaining notes are on the crystal's structure and ground state.", "A real form can lie above another if it is made at high pressure or temperature. DFT can also misrank two forms, as r²SCAN puts rutile above anatase, and hcp Co above bcc.", "The gap in r²SCAN is typically 20 to 30% too narrow, by our tests."], "caution": "Some of these results are doubtful; see the notes after them.", "structure": {"cell": {"a": 8.763, "b": 2.899, "c": 10.244}, "sites": [["Ca", "4c", 0.2385, 0.25, 0.1638], ["Co", "4c", 0.056, 0.25, 0.3883], ["Co", "4c", 0.0844, 0.25, 0.9024], ["O", "4c", 0.0804, 0.25, 0.5719], ["O", "4c", 0.3026, 0.25, 0.8453], ["O", "4c", 0.3862, 0.25, 0.5235], ["O", "4c", 0.4681, 0.25, 0.288]], "relaxed_in": "r²SCAN", "starting_structure": "a calculated one from the Materials Project"}, "values": {"host_band_gap_eV": 3.56, "stable_charges": [1, 0], "further_charges_may_be_stable": true, "transition_levels": [{"charges": "+1/0", "above_valence_band_eV": 2.33, "below_conduction_band_eV": 1.23}]}, "ground_state": {"method": "r²SCAN", "program": "our DFT code", "energy_above_hull_meV_per_atom": 34, "magnetic_order": "none"}, "notes_on_the_results": {"notes": ["VASP then ran HSE06 on two of the defect's structures and on the perfect cell, with the atoms held. Those are the states that were stable in r²SCAN or might become so, with any other spin that lay lowest in PBEsol but that neither of the two could hold, and the hybrid hasn't tested any other charge. The valence-band top is the perfect cell's highest level, moved by r²SCAN's step from its k-point to the true top, and the gap of 3.6 eV is HSE06's by our DFT code.", "As the Fermi level rises through the gap, the defect's charge goes from +1 to 0. (+1/0) lies 2.33 eV above the valence-band top and 1.23 eV below the conduction-band bottom. No negative state was found to be stable in the gap.", "Counting from the valence-band top, the study from r²SCAN's energies, in the same gap, has (+1/0) at 2.51 eV.", "At a charge of +1, it has 8 O at 2.35 to 2.48 Å and 1 Co at 2.86 Å, where Ca had 8 O at 2.32 to 2.42 Å and 1 Co at 2.80 Å. At a charge of 0, with one unpaired electron and 81% of the atoms' spin on one Co, it has 8 O at 2.37 to 2.52 Å and 2 Co at 2.88 Å, where Ca had 8 O at 2.32 to 2.42 Å and 2 Co at 2.80 to 2.83 Å.", "At a charge of 0, HSE06 leaves a force of 1.2 eV/Å, net of any in the perfect cell, on an atom, so that state might gain up to some tenths of an eV by relaxing.", "Where La has a partly filled d or f shell, its levels are less sure, since its structures and spins come from semilocal functionals, and a hybrid too can misplace such a shell. At a charge of −1 the extra electrons spread widely from each of the search's usual starting structures that settled in PBEsol, whose conduction band lies too low. So four distorted starting structures were relaxed again at a k-point where that band lies 0.07 eV higher. None gave a settled structure with those electrons localised in the gap. A DX centre isn't ruled out.", "The remaining notes are on the crystal's structure and ground state.", "The crystal lies 34 meV per atom above another structure of this formula, one from the Materials Project in space group Pmmn."], "on_the_method": {"known_error": "Twenty donors' levels were 0.13 eV from measured ones on average, but the eight deeper than 0.1 eV were 0.3 off and the worst 1.2."}}, "run_times": {"this_property": ["Our DFT code, r²SCAN single point (28 atoms, 40 k-points): 13 s on 4 vCPUs (AMD EPYC).", "Our DFT code, HSE06 single point with band energies (28 atoms, 81 k-points, bands at 4 k-points): 5.1 min on 16 vCPUs (AMD EPYC).", "Our DFT code, r²SCAN single point with band energies (28 atoms, 108 k-points, bands at 4 k-points): 30 s on 4 vCPUs (AMD EPYC).", "Our DFT code, r²SCAN DFPT Γ-point phonons, permittivity and Born charges with their ground state (28 atoms, 108 k-points, further k-points of its own for the field's response): 1.9 min on 16 vCPUs (AMD EPYC).", "pydefect, finite-size charge corrections, 11 runs: 3 to 4 s each on 4 vCPUs (AMD EPYC), summing to 35 s.", "Its runs, timed or not, include those on the perfect crystal, and the semilocal search for the defect's structures."]}}